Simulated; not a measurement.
{"formula": "HfTi2AgN", "space_group": "P4/mmm", "property": "plasma frequency and Fermi velocity", "method": {"name": "r²SCAN", "program": "The DFT code and BoltzTraP2 26.3.1", "known_error": "In our tests on 28 metals, its plasma frequencies missed the measured ones by 13% in the median and were mostly too high, most of all in the magnets Fe and FeSn, at 1.7 and 2.6 times the measured."}, "notes": ["BoltzTraP2 interpolated the bands from 135 irreducible k-points. The sums over the Fermi surface are at 300 K, without spin–orbit coupling. The plasma frequency is Drude's, unscreened. All electrons are taken to have one mean free path λ, which isn't calculated. Correlations that make electrons heavier are left out.", "These are the figures of the magnetic order that is given, and can change much with that order."], "caution": "The crystal's structure or ground state is in some doubt; see the notes after the results.", "structure": {"cell": {"a": 4.138, "c": 4.422}, "sites": [["Hf", "1a", 0, 0, 0], ["Ti", "2e", 0, 0.5, 0.5], ["Ag", "1c", 0.5, 0.5, 0], ["N", "1b", 0, 0, 0.5]], "relaxed_in": "r²SCAN", "starting_structure": "a calculated one from the Alexandria database"}, "values": {"plasma_frequency_eV": 2.64, "rms_fermi_velocity_1e5_m_per_s": 3.19, "resistivity_times_mean_free_path_1e-16_ohm_m2": 24.7, "lowest_plasma_frequency_eV": 2.16, "highest_plasma_frequency_eV": 2.85, "resistivity_times_mean_free_path_along_best_axis_1e-16_ohm_m2": 20.8, "resistivity_times_mean_free_path_along_worst_axis_1e-16_ohm_m2": 39.7}, "ground_state": {"method": "r²SCAN", "program": "dft", "energy_above_hull_meV_per_atom": 77, "magnetic_order": "antiferromagnetic"}, "notes_on_the_results": {"notes": ["The plasma frequency is 2.85 eV in the ab plane and 2.16 along c, with a root mean square of 2.64. On their own k-mesh, these sums have 0.40 states per eV and atom at the Fermi level.", "The resistivity times λ is 20.8 × 10⁻¹⁶ Ω m² in the ab plane and 39.7 along c, with a harmonic mean of 24.7.", "The remaining notes are on the crystal's structure and ground state.", "DFT often gives a metal weak moments that the real one lacks, so this one's may not be real."]}, "run_times": {"this_property": ["r²SCAN single point with band energies, 3 runs (10 atoms, 576 k-points, spin-polarised): from 9 s (bands at 60 k-points) to 36 s (bands at 320 k-points) on 16 vCPUs (AMD EPYC), summing to 65 s.", "BoltzTraP2, band interpolation and Boltzmann transport, 2 runs (10 atoms, 14 bands): 3 s (60 irreducible k-points) and 3 s (135 irreducible k-points) on 4 vCPUs (AMD EPYC).", "Together these used 18 vCPU-minutes."]}}